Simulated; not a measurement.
{"material": "amorphous In₇₀Si₃₀ oxide", "family": "amorphous oxide semiconductors", "design": {"base": "In", "second": "Si", "second_percent": 30, "third": null, "third_percent": 0, "fourth": null, "fourth_percent": 0}, "nominal_atomic_percent": {"In": 26.42, "O": 62.26, "Si": 11.32}, "method": "One cell of this glass, which learned potentials quenched from the melt and DFT then relaxed. One cell's values scatter about the glass's. Springs kept the hot anions from pairing. So fast a quench leaves more disorder than a real glass has, and the composition may really crystallise or unmix. VASP then calculated the cells in r²SCAN+rVV10 at one k-point, without spin. A cell counts as relaxed if no force is over 0.15 eV/Å. A learned potential proposes how the ions follow a strain or a field, and directions in which it slides are pinned. That can leave one cell's modulus a fifth too high. The moduli are Voigt's averages, an upper bound. Neighbours are counted within 1.32 times the cation's usual distance to its three nearest anions, and their means are over the cations. The mean bond length averages each kind of bond's median. The formation energy is from the elements' crystals and molecules, whose runs had their own cutoff and k-meshes, with no correction. The electrons' responses are plain r²SCAN's. ε∞ is from our DFT code, by perturbation theory on a 3×3×3 mesh, with the cells as VASP had relaxed them. The ions' part of κ is VASP's, with Born charges from a finite field at one k-point. The spectrum is VASP's, of independent electrons on a 3×3×3 mesh, with the empty bands raised by HSE06's shift. Tauc's line is fitted where α is 30,000 to 200,000 per cm, and no gap is given where it ends well below the cells' lowest transitions. The index is at 633 nm, from our DFT code's ε∞, with that spectrum's dispersion.", "check_against_measurements": {"summary": "Against measurements on dense films and bulk glasses of oxides and oxynitrides, this method's mean error, and its root-mean-square error in a change, were: density 1% low and 5% (45 cases); Young's modulus 18% low and 21% (29 cases); index 1% high and 3% (34 cases); dielectric constant κ 3% low and 37% (76 cases); Tauc gap 13% low and 23% (31 cases, and 1 with no value). Over amorphous materials of all sorts, they were 1% high and 2% for 50 bond lengths, and 1% high and 13% for 53 coordination numbers. No formation energy or thermal conductivity was compared. Those cases had ε∞ from VASP's finite field at one k-point, so the index and κ with our DFT code's ε∞ haven't been compared with measurements.", "properties": {"density": {"bar": "met", "least_change_taken_as_resolved": "12%"}, "Young's modulus": {"bar": "missed, with an error in a change of 21% (23% among films), against a bar of 11% and 64% for predicting no change", "least_change_taken_as_resolved": "26%"}, "refractive index": {"bar": "missed, with an error in a change of 4.1% among films, against a bar of 3.5% and 19% for predicting no change", "least_change_taken_as_resolved": "7%"}, "dielectric constant κ": {"bar": "missed, with an error in a change of 37% (45% among films), against a bar of 15% and 90% for predicting no change", "least_change_taken_as_resolved": "57%"}, "mean bond length": {"bar": "missed, with an error in a change of 2.7% among films, against a bar of 2% and 22% for predicting no change", "least_change_taken_as_resolved": "4%"}, "mean coordination number": {"bar": "missed, with an error in a change of 13% (15% among films), against a bar of 10% and 69% for predicting no change", "least_change_taken_as_resolved": "17%"}}}, "atoms_in_the_cell": {"In": 26, "O": 61, "Si": 11}, "density_g_per_cm3": 5.371, "youngs_modulus_gpa": 84.98, "mean_coordination": 4.973, "mean_bond_length_angstrom": 2.018, "formation_energy_ev_per_atom": -2.152, "static_dielectric_constant": 11.597, "refractive_index": 1.918, "bulk_modulus_gpa": 77.402, "shear_modulus_gpa": 32.262, "electronic_dielectric_constant": 3.547, "hse06_gap_between_levels_at_gamma_ev": 2.804, "failures": [], "structure_from_the_learned_potential": {"cubic_cell_side_angstrom": 10.996, "positions_angstrom": {"In": [[4.776, 5.261, 6.91], [5.723, 7.259, 4.755], [6.935, 7.383, 10.387], [9.985, 6.219, 10.374], [9.21, 1.706, 3.875], [5.511, 1.482, 2.598], [10.927, 2.474, 0.825], [1.715, 5.618, 2.027], [2.199, 3.204, 6.954], [3.732, 5.917, 10.023], [4.673, 1.772, 5.731], [9.292, 10.648, 9.676], [1.886, 1.825, 3.419], [7.771, 2.139, 0.79], [10.02, 4.203, 5.689], [3.378, 3.016, 0.661], [7.612, 2.758, 7.679], [9.184, 5.286, 2.283], [0.436, 9.963, 2.585], [4.346, 8.224, 1.952], [1.419, 7.103, 8.204], [10.8, 0.818, 7.128], [1.991, 0.305, 9.898], [7.369, 10.54, 6.839], [10.597, 7.392, 4.954], [5.718, 5.015, 1.742]], "O": [[2.769, 0.57, 8.008], [10.569, 2.141, 5.413], [1.719, 2.088, 10.796], [0.192, 10.903, 9.027], [5.755, 9.699, 7.859], [3.5, 1.577, 2.104], [0.295, 5.341, 8.828], [7.852, 9.73, 2.446], [1.481, 3.507, 2.147], [5.669, 3.07, 1.17], [6.38, 0.321, 0.849], [8.026, 9.39, 10.757], [9.411, 3.221, 2.048], [9.365, 3.959, 7.673], [6.349, 5.34, 5.433], [9.566, 7.08, 6.655], [1.172, 4.679, 5.828], [7.438, 8.454, 4.79], [10.042, 3.695, 10.257], [1.423, 7.272, 6.14], [5.934, 5.411, 10.622], [7.075, 2.849, 9.89], [2.279, 10.437, 3.531], [3.022, 5.679, 8.12], [0.594, 2.715, 8.125], [5.08, 7.407, 6.762], [4.313, 8.757, 3.931], [9.747, 5.635, 4.246], [2.583, 1.924, 5.313], [8.491, 10.811, 4.917], [3.585, 5.742, 5.173], [9.956, 8.95, 3.751], [0.363, 9.107, 0.734], [3.503, 5.19, 1.006], [2.4, 7.8, 1.694], [1.006, 10.19, 6.514], [4.986, 7.611, 9.381], [7.539, 1.561, 2.808], [6.384, 1.358, 6.763], [5.544, 3.075, 4.249], [4.176, 3.282, 7.047], [1.974, 7.276, 10.258], [8.729, 9.333, 7.909], [6.301, 4.461, 8.193], [10.895, 5.958, 1.207], [2.811, 9.756, 10.979], [7.29, 4.674, 3.084], [8.802, 0.949, 7.904], [8.284, 6.308, 0.68], [1.364, 6.474, 3.854], [0.035, 0.982, 2.736], [4.858, 0.288, 4.151], [8.318, 6.846, 8.956], [4.311, 3.644, 9.836], [5.368, 6.669, 2.786], [3.59, 10.253, 5.926], [9.429, 1.022, 0.23], [3.087, 8.881, 7.96], [5.969, 8.678, 0.861], [10.614, 7.903, 9.008], [8.054, 3.308, 5.283]], "Si": [[9.272, 7.813, 8.036], [8.346, 9.483, 3.968], [5.908, 3.979, 9.711], [10.602, 3.875, 8.762], [2.028, 5.997, 5.267], [4.767, 8.461, 7.969], [3.672, 10.181, 4.328], [2.503, 10.239, 7.112], [6.808, 4.07, 4.519], [7.089, 9.889, 1.008], [1.825, 8.518, 0.319]]}}, "structure_relaxed_by_dft": {"cubic_cell_side_angstrom": 10.97, "positions_angstrom": {"In": [[4.79, 5.266, 6.891], [5.668, 7.264, 4.712], [6.906, 7.359, 10.341], [9.949, 6.195, 10.357], [9.188, 1.736, 3.873], [5.498, 1.496, 2.605], [10.91, 2.425, 0.843], [1.707, 5.605, 2.035], [2.219, 3.249, 6.989], [3.711, 5.88, 9.987], [4.659, 1.761, 5.741], [9.335, 10.568, 9.65], [1.865, 1.842, 3.462], [7.765, 2.119, 0.78], [9.99, 4.242, 5.709], [3.367, 3.003, 0.681], [7.604, 2.717, 7.672], [9.164, 5.276, 2.275], [0.435, 9.948, 2.557], [4.289, 8.263, 1.893], [1.404, 7.08, 8.18], [10.801, 0.832, 7.102], [2.052, 0.276, 9.878], [7.36, 10.485, 6.808], [10.597, 7.391, 4.928], [5.701, 5.021, 1.73]], "O": [[2.778, 0.577, 7.973], [10.561, 2.174, 5.398], [1.73, 2.05, 10.783], [0.248, 10.862, 9.001], [5.747, 9.686, 7.879], [3.478, 1.572, 2.137], [0.307, 5.316, 8.835], [7.819, 9.697, 2.42], [1.478, 3.502, 2.154], [5.646, 3.069, 1.168], [6.351, 0.329, 0.82], [8.005, 9.361, 10.704], [9.393, 3.211, 2.051], [9.34, 3.939, 7.683], [6.348, 5.37, 5.411], [9.625, 6.98, 6.652], [1.173, 4.701, 5.847], [7.392, 8.478, 4.796], [10.02, 3.672, 10.267], [1.464, 7.298, 6.128], [5.916, 5.389, 10.584], [7.059, 2.827, 9.867], [2.249, 10.42, 3.533], [2.999, 5.636, 8.08], [0.602, 2.704, 8.121], [5.037, 7.417, 6.729], [4.294, 8.75, 3.882], [9.722, 5.639, 4.231], [2.564, 1.927, 5.356], [8.49, 10.808, 4.892], [3.595, 5.72, 5.14], [9.924, 8.934, 3.723], [0.339, 9.118, 0.685], [3.48, 5.176, 0.994], [2.338, 7.776, 1.715], [0.988, 10.161, 6.479], [4.957, 7.568, 9.349], [7.525, 1.537, 2.794], [6.384, 1.329, 6.734], [5.53, 3.082, 4.252], [4.201, 3.287, 7.037], [1.972, 7.254, 10.228], [8.722, 9.275, 7.842], [6.298, 4.441, 8.168], [10.87, 5.967, 1.208], [2.845, 9.704, 0.045], [7.271, 4.676, 3.067], [8.809, 0.924, 7.89], [8.243, 6.297, 0.678], [1.358, 6.469, 3.856], [0.035, 0.989, 2.724], [4.839, 0.295, 4.154], [8.285, 6.803, 8.915], [4.285, 3.618, 9.809], [5.298, 6.685, 2.737], [3.577, 10.18, 5.912], [9.418, 0.986, 0.226], [3.064, 8.873, 7.974], [5.936, 8.667, 0.825], [10.575, 7.88, 9.004], [8.039, 3.32, 5.279]], "Si": [[9.254, 7.756, 8.001], [8.32, 9.48, 3.945], [5.888, 3.956, 9.682], [10.578, 3.85, 8.769], [2.039, 6.003, 5.264], [4.742, 8.454, 7.959], [3.651, 10.162, 4.314], [2.484, 10.21, 7.092], [6.794, 4.083, 4.51], [7.062, 9.87, 0.978], [1.799, 8.483, 0.321]]}}, "run_times": ["melt and quench on the learned potential PET-MAD-S 1.6, 6 runs (98 to 101 atoms): 1,831 to 4,957 s each on 16 vCPUs (AMD EPYC, Intel Xeon).", "r²SCAN response to a field in our DFT code, 4 runs (98 atoms): 26 to 28 s each on one H100."]}